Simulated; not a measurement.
{"material": "A free film of polar orthorhombic (Pca2₁) Hf0.5Zr0.5O2 with (101) faces, 6 layers of cations thick, in a 1×2 cell, at its crystal's own lattice, with 1 × (O²⁻ added on the polarisation's positive face and O²⁻ taken off on its negative one) in the cell", "series": ["A free film of polar orthorhombic (Pca2₁) Hf0.5Zr0.5O2 with (101) faces, in a 1×2 cell, at its crystal's own lattice, with 1 × (O²⁻ added on the polarisation's positive face and O²⁻ taken off on its negative one) in the cell. What changes is the thickness.", "A free film of a compound in the phase polar orthorhombic (Pca2₁) with (101) faces, 6 layers of cations thick, in a 1×2 cell, at its crystal's own lattice, with 1 × (O²⁻ added on the polarisation's positive face and O²⁻ taken off on its negative one) in the cell. What changes is the compound."], "method": "Plane-wave PAW DFT in VASP 6.6.1, with static nuclei and a 600 eV cutoff, on a neutral periodic film of Zr12Hf12O48 with 14 Å of vacuum and a dipole correction. It was cut from the crystal's r²SCAN+rVV10 structure (indexed on a cell of 5.248, 5.039 and 5.061 Å at 90.0°, 90.2° and 90.0°), with a face of 5.039 × 14.608 Å at 90.0°. Hf and Zr fill alternate planes, which cross the film. Energies are on a 2×1 k-mesh that is shifted off Γ. Levels are on a 2×1 one with Γ, which can miss a band's edge, and so are HSE06's energies, as differences from r²SCAN+rVV10's. One-shot HSE06 is HSE06's energy and levels on r²SCAN+rVV10's orbitals, without self-consistency. There is no vibrational energy, substrate or electrode. The learned potential PET-MAD, with an electrostatic term of ours, relaxed 738 arrangements of a face on 1 cut of the crystal, with the inside held, and then 30 whole films. It also relaxed 7 starts made from the forms that like films take at another thickness or strain, in a smaller cell or in a like compound, or from its own with Hf and Zr exchanged. This film comes from such a start. With steps from PET-MAD, r²SCAN+rVV10 relaxed 7 structures, and this is the lowest that keeps the phase. The others ended +0.04, +0.20, +0.21, +0.34, +0.40 and +0.40 eV from it. No larger cell was searched, and no other phase unless this film or a like one fell into it. Its cations were cut only as they can be in the face's smallest cell. Every atom was free, with no symmetry. The other functionals' values are single points on that structure and on its crystal's. By our own marks, a film keeps its phase if at most a twentieth of its middle layers' bonds break, as few are new, and as vectors they lie within 0.35 Å of the crystal's on average. A bond that moves by over 1.2 Å counts as broken.", "known_errors": ["We have no measured energy for this sort of ending.", "The crystals' ionisation energies in HSE06, one-shot or self-consistent, against 9 from photoemission on oxides and GaN: 7% off on average (our mark is 10%), and 3 are too large in size; the changes between them are 71% off (mark 50%), and 24 of 27 go the right way. This missed our marks.", "A search with twice the effort, from another seed, found a lower form, by over 0.02 J/m², in 3 of 34 films with an ending or moved ions that keep their phase. The largest gain was 0.09 J/m², or 8% of their mean surface energy.", "The records give the forms so found, but a film with no such start may have missed as much.", "In PBEsol, Quantum ESPRESSO's energies for each area differ from VASP's by 1.1% on average, in 82 of our bare films.", "On average over the 306 of our bare Hf0.5Zr0.5O2 films that had both, one-shot HSE06 differs from self-consistent HSE06 by 0.2% in the energy for each area, +0.05 eV (+0.6%) in the ionisation energy and +0.13 eV (+2.4%) in the gap."], "doubts": ["Some of these results are doubtful; see the notes after them."], "thickness_at_the_crystal's_density_nm": 1.09, "r²SCAN+rVV10_phase": "Of the 106 bonds that its middle has as cut, it has broken 4, and it has made 2 new. As vectors they lie 0.26 Å from the crystal's. The coordination there is 6.8. So it keeps its phase.", "energies": {"about": "The film's energy over that of its crystal, for the area of its two faces, so it's their mean.", "surface_energy_J_per_m2": {"r²SCAN+rVV10": 2.037, "r²SCAN": 1.789, "PBEsol": 1.675, "LDA": 1.922, "one-shot HSE06": 1.66, "HSE06": 1.656, "spread_as_percent_of_the_main_value": 19}, "the_compound's_usual_phase": "monoclinic (P2₁/c)", "the_film's_energy_over_that_phase's_crystal_meV_per_cation": {"r²SCAN+rVV10": 818.4, "r²SCAN": 739.4, "PBEsol": 696.3, "LDA": 779.3, "one-shot HSE06": 701.5, "HSE06": 700.5}, "its_own_crystal's_part_of_that_meV_per_cation": {"r²SCAN+rVV10": 38.7, "r²SCAN": 54.6, "PBEsol": 55.2, "LDA": 43.3, "one-shot HSE06": 66.1, "HSE06": 66.5}, "energy_of_the_change_from_the_bare_film_eV": {"for": "each pair of charges", "r²SCAN+rVV10": -0.989, "r²SCAN": -0.692, "PBEsol": -1.121, "LDA": -1.625, "one-shot HSE06": -0.43, "HSE06": -0.426, "methods_agree_on_the_sign": "yes"}}, "r²SCAN+rVV10_stress": {"about": "The film's stress beyond its crystal's, as the mean of its two faces. It's positive where a face would shrink, and x is along the cell's first axis.", "surface_stress_N_per_m": {"xx": -1.72, "yy": 4.6, "xy": 0.25}}, "r²SCAN+rVV10_polarisation": {"the_crystal's_bound_charge_by_formal_charges": "1.73 e on each face of the cell (38 μC/cm²), positive on the bottom", "opposite_charge_of_the_moved_ions_e": 2, "cations'_mean_shift_against_the_anions_along_x_y_and_the_normal_A": {"in_the_crystal": [0.0, -0.211, -0.197], "in_the_film's_middle": [-0.016, -0.25, -0.211]}, "about_that_shift": "The film's is the crystal's, plus the mean change in each middle cation's offset from the centre of the 8 anions that are its nearest in the unstrained crystal.", "that_shift_in_the_middle_along_the_crystal's_as_percent_of_it": 113}, "levels_eV": {"the_top's_vacuum_over_the_bottom's": {"r²SCAN+rVV10": -0.35, "r²SCAN": -0.35, "PBEsol": -0.32, "LDA": -0.32, "HSE06": -0.39}, "about_the_edges": "Against the vacuum beside each face. The film's own edges are its last filled and first empty levels, wherever in the film they lie. The crystal's edges are those of the bulk, placed by the mean potential at the middle layers' cations, so they leave out surface states and confinement.", "the_film's_own_edges": {"r²SCAN+rVV10": {"top": {"ionisation_energy": 6.12, "electron_affinity": 2.33}, "bottom": {"ionisation_energy": 6.47, "electron_affinity": 2.68}, "gap": 3.79}, "one-shot HSE06": {"top": {"ionisation_energy": 6.87, "electron_affinity": 1.88}, "bottom": {"ionisation_energy": 7.22, "electron_affinity": 2.23}, "gap": 5.0}, "HSE06": {"top": {"ionisation_energy": 6.82, "electron_affinity": 1.91}, "bottom": {"ionisation_energy": 7.21, "electron_affinity": 2.3}, "gap": 4.91}}, "the_crystal's_edges": {"r²SCAN+rVV10": {"top": {"ionisation_energy": 6.6, "electron_affinity": 2.1}, "bottom": {"ionisation_energy": 6.95, "electron_affinity": 2.44}, "gap": 4.5}, "one-shot HSE06": {"top": {"ionisation_energy": 7.34, "electron_affinity": 1.62}, "bottom": {"ionisation_energy": 7.69, "electron_affinity": 1.97}, "gap": 5.72}, "HSE06": {"top": {"ionisation_energy": 7.27, "electron_affinity": 1.64}, "bottom": {"ionisation_energy": 7.67, "electron_affinity": 2.04}, "gap": 5.63}}, "change_in_the_crystal's_ionisation_energy_from_the_bare_film_as_the_faces'_mean": {"r²SCAN+rVV10": -0.23, "one-shot HSE06": -0.23, "HSE06": -0.26, "methods_agree_on_the_sign": "yes"}}, "r²SCAN+rVV10_structure": {"about": "Coordinations are Hoppe's effective ones, with their weighted bond lengths. An anion's charge is Bader's, with its hydrogens'. A face's anions are those down to 1.2 Å under its outer layer of cations.", "space_group_within_0.05_A": "P1", "its_cut_leaves_two_like_faces": false, "the_crystal": {"coordination": 6.8, "bond_A": 2.139, "bader_charge_e": 2.67, "anions": ["8 O on 3 cations at 2.11 Å, -1.33 e", "8 O on 4 cations at 2.18 Å, -1.34 e"]}, "layers_of_cations_from_the_top": {"coordination": [4.9, 6.3, 6.8, 6.9, 6.3, 4.9], "bond_A": [2.063, 2.126, 2.14, 2.15, 2.128, 2.051], "bader_charge_e": [2.59, 2.66, 2.67, 2.66, 2.64, 2.58]}, "spacings_between_them_A": [1.697, 1.847, 1.767, 1.91, 1.599], "their_changes_from_the_crystal's_percent": [-6.7, 1.6, -2.8, 5.0, -12.1], "each_face's_anions_and_any_foreign_ones_inside": {"top": ["3 O on 2 cations at 2.02 Å, -1.27 e", "6 O on 3 cations at 2.13 Å, -1.31 e"], "bottom": ["4 O on 2 cations at 2.00 Å, -1.26 e", "5 O on 3 cations at 2.12 Å, -1.31 e"]}, "cell_A": [[5.039, 0.0, 0.0], [0.0, 14.608, 0.0], [0.0, 0.0, 24.9]], "fractional_positions": {"O": "0.8917 0.2395 0.7181; 0.7004 0.7619 0.7041; 0.5019 0.9926 0.6893; 0.5867 0.4942 0.6890; 0.0908 0.5715 0.6819; 0.4573 0.2549 0.6793; 0.9831 0.0188 0.6768; 0.0663 0.3769 0.6473; 0.1031 0.8577 0.6389; 0.4513 0.1182 0.6136; 0.4614 0.6326 0.6124; 0.9288 0.1763 0.6121; 0.5380 0.3828 0.6103; 0.9218 0.6884 0.6063; 0.5559 0.8762 0.6052; 0.9458 0.5067 0.5731; 0.9396 0.9970 0.5670; 0.5455 0.2501 0.5447; 0.0844 0.3206 0.5422; 0.4729 0.5131 0.5393; 0.4644 0.0069 0.5342; 0.5601 0.7524 0.5290; 0.0811 0.8159 0.5247; 0.1187 0.6431 0.5097; 0.0711 0.1356 0.5019; 0.4666 0.3821 0.4735; 0.5383 0.1430 0.4665; 0.9168 0.4574 0.4640; 0.4561 0.8803 0.4588; 0.9143 0.9560 0.4574; 0.5935 0.6293 0.4565; 0.8999 0.2771 0.4450; 0.1307 0.6223 0.4096; 0.0015 0.7942 0.4059; 0.5287 0.0223 0.3949; 0.4225 0.2749 0.3938; 0.4123 0.4695 0.3918; 0.0907 0.1000 0.3911; 0.5065 0.7634 0.3828; 0.8849 0.4933 0.3512; 0.8963 0.2875 0.3466; 0.0032 0.9286 0.3371; 0.5481 0.1478 0.3241; 0.4811 0.9069 0.3168; 0.4824 0.6078 0.3146; 0.9607 0.7048 0.3101; 0.3321 0.3803 0.2890; 0.1084 0.1349 0.2819", "Hf": "0.7240 0.3603 0.6838; 0.7570 0.8891 0.6749; 0.2723 0.4985 0.6228; 0.2639 0.9911 0.6199; 0.7287 0.1190 0.5443; 0.7451 0.6216 0.5398; 0.2691 0.2565 0.4752; 0.2884 0.7391 0.4586; 0.7364 0.3837 0.4008; 0.7070 0.8957 0.3896; 0.2780 0.0378 0.3258; 0.2566 0.5000 0.3229", "Zr": "0.7328 0.1350 0.6802; 0.7523 0.6320 0.6752; 0.2660 0.2576 0.6091; 0.2569 0.7572 0.5897; 0.7395 0.3901 0.5359; 0.7361 0.8906 0.5248; 0.2713 0.5223 0.4651; 0.2629 0.0238 0.4621; 0.7366 0.1658 0.3938; 0.7635 0.6410 0.3700; 0.2016 0.8028 0.3331; 0.2503 0.2524 0.3156"}}, "notes_on_the_results": {"doubts": ["The bare film that its change counts from is only metastable, 0.07 J/m² over one that has left the phase, in r²SCAN+rVV10."]}, "run_times": ["a crystal's r²SCAN+rVV10 relaxation in VASP, with steps from PET-MAD, 5 runs (12 to 24 atoms): 246 to 776 s each on 16 vCPUs (AMD EPYC, Intel Xeon).", "a search of the faces with the learned potential PET-MAD, 5 runs (36 to 72 atoms): 165 to 681 s each on 16 vCPUs (AMD EPYC, Intel Xeon).", "a film's r²SCAN+rVV10 relaxation in VASP, with steps from PET-MAD, 7 runs (72 atoms): 687 to 1,350 s each on 32 vCPUs (AMD EPYC, Intel Xeon).", "relaxations with the learned potential PET-MAD, 6 runs (36 to 72 atoms): 51 to 76 s each on 8 vCPUs (AMD EPYC, Intel Xeon).", "a film's single points in VASP, in r²SCAN+rVV10, r²SCAN, PBEsol and the LDA, with Bader's charges by critic2 (72 atoms): 1,325 s on 32 vCPUs (AMD EPYC).", "a film's one-shot HSE06 single point in VASP, after one in r²SCAN+rVV10 (72 atoms): 810 s on 32 vCPUs (AMD EPYC).", "a film's HSE06 single point in VASP, after one in r²SCAN+rVV10, 2 runs (36 to 72 atoms): 2,157 to 4,970 s each on 32 vCPUs (AMD EPYC, Intel Xeon).", "a crystal's single points in VASP, in r²SCAN+rVV10, r²SCAN, PBEsol and the LDA, with Bader's charges by critic2, 3 runs (12 to 24 atoms): 169 to 322 s each on 16 vCPUs (AMD EPYC).", "a crystal's one-shot HSE06 single point in VASP, after one in r²SCAN+rVV10 (24 atoms): 235 s on 16 vCPUs (AMD EPYC).", "a crystal's HSE06 single point in VASP, after one in r²SCAN+rVV10, 4 runs (12 to 24 atoms): 929 to 3,239 s each on 32 vCPUs (AMD EPYC).", "a crystal's one-shot HSE06 single point in VASP, after one in r²SCAN+rVV10, 3 runs (12 atoms): 174 to 288 s each on 8 vCPUs (AMD EPYC).", "a film's r²SCAN+rVV10 relaxation in VASP, with steps from PET-MAD, 3 runs (36 atoms): 453 to 961 s each on 16 vCPUs (AMD EPYC).", "a film's single points in VASP, in r²SCAN+rVV10, r²SCAN, PBEsol and the LDA, with Bader's charges by critic2 (36 atoms): 392 s on 16 vCPUs (AMD EPYC).", "a film's one-shot HSE06 single point in VASP, after one in r²SCAN+rVV10 (36 atoms): 466 s on 16 vCPUs (AMD EPYC).", "a crystal's single points in VASP, in r²SCAN+rVV10, r²SCAN, PBEsol and the LDA, with Bader's charges by critic2 (12 atoms): 143 s on 8 vCPUs (Intel Xeon)."]}